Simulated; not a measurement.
{"formula": "Y6C2Se3S", "space_group": "C2/m", "property": "relaxed structure and formation energy", "method": {"name": "r²SCAN", "program": "dft", "known_error": "On compounds other than oxides and halides in our tests, it missed measured formation enthalpies by 0.06 eV per atom and volumes by 1.6% on average. Its competing phases and elements may have used one too. Put on one zero, their energies agreed within 0.13 meV per atom in nine of ten, but about one magnetic run in fifty ended in another state."}, "notes": ["A learned potential took the relaxation's first steps, and DFT finished it. No distortion of lower symmetry was looked for, except any that an order of spins or orbitals brings, so the crystal may be unstable against one.", "The hull is built from a list of measured and predicted phases of these elements, in the same method. Most of those were relaxed by a learned potential and then loosely by DFT, which in a few left the potential's cell as it was.", "In our tests the cohesive energies of 22 transition metals missed by 0.4 eV per atom on average, and a compound carries its elements' errors in proportion.", "The states at the Fermi level are averaged over about 0.1 eV.", "A label such as Y1 counts that element's sites, in the structure's order.", "The formation energy is relative to hcp Y (ferromagnetic in r²SCAN, unlike the real metal; the moments lower that metal by about 40 meV per Y atom), graphite, trigonal Se and orthorhombic S₈.", "Our list of phases has no other structure of this formula, so none was compared."], "values": {"formation_energy_eV_per_atom": -1.698, "energy_above_hull_meV_per_atom": 0, "cohesive_energy_eV_per_atom": 5.91, "band_gap_eV": 0.0, "states_at_fermi_level_per_eV_per_atom": 0.33, "unenhanced_sommerfeld_coefficient_mJ_per_K2_per_mol_of_atoms": 0.77, "density_g_per_cm3": 5.44, "volume_Å3_per_atom": 21.0, "magnetic_order": "none", "dimensions_of_bonding": 3, "is_polar": false, "nearest_neighbours_Å": {"Y–C": 2.46, "Y–S": 2.74, "Y–Se": 2.82}, "neighbours": {"Y1": "2 C at 2.54 Å (98° apart), 1 S at 2.82 Å, 3 Se (1 at 2.83 and 2 at 2.98 Å) and 5 Y (1 at 3.42, 2 at 3.57 and 2 at 3.67 Å) [YC₂SSe₃ octahedron, angles 80 to 98°]", "Y2": "3 C (1 at 2.56 and 2 at 2.59 Å), 3 Se (1 at 2.96 and 2 at 2.98 Å) and 7 Y at 3.42 to 3.67 Å [YC₃Se₃ octahedron, angles 80 to 96°]", "Y3": "1 C at 2.46 Å, 2 S at 2.74 Å, 3 Se (2 at 2.82 and 1 at 2.99 Å) and 4 Y (2 at 3.57 and 2 at 3.66 Å) [YCS₂Se₃ octahedron, angles 82 to 97°]", "C": "6 Y at 2.46 to 2.59 Å", "Se1": "6 Y (4 at 2.82 and 2 at 2.96 Å)", "Se2": "6 Y (1 at 2.83, 4 at 2.98 and 1 at 2.99 Å)", "S": "6 Y (4 at 2.74 and 2 at 2.82 Å)"}, "lowest_mixture_of_other_formulas": [{"formula": "Y3CSe2", "space_group": "Fddd", "share_of_atoms": 0.75, "formation_energy_eV_per_atom": -1.649, "structure_is_by_analogy": true}, {"formula": "Y3CS2", "space_group": "C2/m", "share_of_atoms": 0.25, "formation_energy_eV_per_atom": -1.829, "structure_is_by_analogy": true}], "energy_above_that_mixture_meV_per_atom": -4}, "structure": {"cell": {"a": 17.145, "b": 3.824, "c": 7.964, "beta": 105.11}, "sites": [["Y", "4i", 0.1696, 0, 0.6243], ["Y", "4i", 0.1776, 0, 0.0579], ["Y", "4i", 0.4803, 0, 0.2461], ["C", "4i", 0.332, 0, 0.1669], ["Se", "2a", 0, 0, 0], ["Se", "4i", 0.339, 0, 0.6663], ["S", "2c", 0, 0, 0.5]], "relaxed_in": "r²SCAN", "before_relaxation": {"source": "a calculated one from the Alexandria database", "space_group": "C2/m", "cell": {"a": 17.209, "b": 3.831, "c": 7.991, "beta": 105.19}, "sites": [["Y", "4i", 0.1699, 0, 0.625], ["Y", "4i", 0.1778, 0, 0.0581], ["Y", "4i", 0.4798, 0, 0.2457], ["C", "4i", 0.3317, 0, 0.1664], ["Se", "2a", 0, 0, 0], ["Se", "4i", 0.3392, 0, 0.6663], ["S", "2c", 0, 0, 0.5]]}}, "notes_on_the_results": {"notes": ["Through its 2 C, 3 Se and 1 S, Y1 shares edges with 12 Y, and corners with 6 Y (Y–C/S/Se–Y 172 to 180°). Through its 3 C and 3 Se, Y2 shares edges with 12 Y, and corners with 6 Y (Y–C/Se–Y 172 to 180°). Through its 1 C, 3 Se and 2 S, Y3 shares edges with 12 Y, and corners with 6 Y (Y–C/S/Se–Y 174 to 180°).", "The relaxed crystal is itself among the listed phases, one from Alexandria.", "No lower state came from starting with parallel spins."]}, "run_times": {"relaxation_and_ground_state": ["The learned potential PET-MAD, first guess at the structure, which DFT may not use (12 atoms): 12 s on 4 vCPUs (AMD EPYC).", "r²SCAN single point, 2 runs (12 atoms): 12 s (135 k-points, light settings) and 16 s (36 k-points, spin-polarised) on 4 vCPUs (AMD EPYC).", "r²SCAN single point, 3 runs (12 atoms): from 11 s (135 k-points, spin-polarised, light settings) to 17 s (405 k-points) on 16 vCPUs (AMD EPYC), summing to 40 s.", "r²SCAN relaxation (12 atoms, 160 k-points, 5 steps): 14 s on 16 vCPUs (AMD EPYC).", "r²SCAN single point with band energies (12 atoms, 200 k-points, bands at 282 k-points): 18 s on 16 vCPUs (AMD EPYC).", "Together these used 22 vCPU-minutes."]}}